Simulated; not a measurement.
{"material": "amorphous Sr₀.₇Si₀.₃O₁.₃ on GaN", "family": "amorphous insulators on GaN and silicon carbide", "design": {"channel": "GaN", "host": "Sr", "guest": "Si", "share": 0.3, "nitrogen": 0}, "what": "one cell of amorphous Sr₀.₇Si₀.₃O₁.₃", "formula": "Sr32O60Si14", "method": "Quenched from the melt with the learned potential PET-MAD, which also gave the vibrations, and relaxed with its cell in r²SCAN (our DFT code). The gap with vibrations is from one snapshot, so its difference from the gap at rest is noisy. A gap is at Γ. It passes over one filled level for every 20 anions, and up to as many empty ones that are spread over fewer than ten atoms. Our DFT code is version 0.2.0, and VASP is version 6.6.1, in our patched build r10. PET-MAD gives forces in two ways, as the gradient of its energy and by a quicker direct prediction, which needn't agree with it. This cell was quenched with the gradient, and the glasses in the method's own check against measurements with the direct forces. The optical permittivity is from r²SCAN in VASP.", "check_against_measurements": {"summary": "Barriers for holes were compared with 18 photoemission values from three groups, mostly of simple oxides on GaN. A change of insulator within one group's values was 0.63 eV off, against 1.03 eV for predicting no change, but among the metal oxides alone it was hardly better than predicting no change. Barriers for electrons failed the same check (1.6 eV off, no better than no change), and oxynitrides, the interface's own dipole and the other properties are unchecked.", "properties": {"barrier for holes": {"bar": "missed, with an error in a change of 0.63 eV, where 0.5 was allowed and predicting no change gives 1.03", "least_change_taken_as_resolved": "0.65 eV"}}, "failed": {"barrier for electrons": "an error in a change of 1.63 eV, against a bar of 0.50 and 1.60 for predicting no change"}}, "known_limit": "Against 12 measured cases on GaN and SiC, ten of this method's conduction edges were within about 0.8 eV, as often high as low. MgO's was about 3 eV too low, and that of an oxide of Al and Ti 1.5 eV too high. So a change in the barrier for electrons between insulators was no better than predicting none.", "caveats": ["By our own rule, a cell is partly crystallised if its cations' strongest Bragg peak is over half a perfect crystal's. Glassy ones have 0.15 to 0.4 of it, and some lie between.", "The hybrid's gaps of these glasses can miss those of real films by about 2 eV either way. Silica's is 9.9 eV against a measured 8.9 (Afanas'ev and Stesmans, 2000), and MgO's barriers on GaN are 2.3 eV for holes and 0.1 for electrons, against a measured 1.2 and 2.8 (Supardan and colleagues, 2019)."], "quench_ps": 13.8, "partly_crystallised": false, "density_g_cm3": 3.918, "optical_permittivity_zz": 2.831, "gap_ev": {"r2scan": 3.55, "hse06": 4.542, "dielectric_dependent_pbe0": 6.178, "dielectric_dependent_pbe0_with_vibrations": 5.998}, "cations": {"Si": {"anions_around": 4.0, "median_bond_angstrom": 1.637}, "Sr": {"anions_around": 6.25, "median_bond_angstrom": 2.579}}, "largest_force_left_ev_angstrom": 0.029, "structure_from_learned_potential": {"lattice_angstrom": [[12.118, 0.0, 0.0], [0.0, 12.118, 0.0], [0.0, 0.0, 12.118]], "sites_fractional": [["O", 0.3205, 0.8767, 0.822], ["Sr", 0.1222, 0.544, 0.8843], ["Sr", 0.5467, 0.8554, 0.2337], ["O", 0.2967, 0.6078, 0.8497], ["Si", 0.6278, 0.0839, 0.3537], ["Si", 0.3853, 0.4657, 0.5103], ["Si", 0.7104, 0.5553, 0.6868], ["Sr", 0.8787, 0.0982, 0.8438], ["Sr", 0.3194, 0.9456, 0.4596], ["Sr", 0.635, 0.1273, 0.0926], ["O", 0.4339, 0.3585, 0.4447], ["O", 0.184, 0.2621, 0.1929], ["O", 0.8489, 0.8661, 0.8568], ["Sr", 0.8854, 0.3643, 0.6916], ["O", 0.6165, 0.2102, 0.3034], ["O", 0.5859, 0.6224, 0.1608], ["O", 0.3481, 0.4061, 0.1736], ["Sr", 0.6855, 0.3291, 0.9027], ["O", 0.9945, 0.3741, 0.8691], ["O", 0.7877, 0.1894, 0.7001], ["O", 0.7336, 0.718, 0.0341], ["O", 0.8406, 0.5679, 0.7155], ["O", 0.6557, 0.762, 0.3768], ["Sr", 0.0038, 0.2768, 0.077], ["Sr", 0.3306, 0.2836, 0.008], ["O", 0.6961, 0.4753, 0.3442], ["O", 0.6353, 0.6571, 0.724], ["O", 0.4666, 0.4982, 0.6107], ["O", 0.5059, 0.0303, 0.3743], ["O", 0.4905, 0.2248, 0.6764], ["O", 0.694, 0.5471, 0.5495], ["O", 0.1855, 0.9274, 0.2414], ["Sr", 0.7999, 0.8945, 0.3942], ["Sr", 0.0494, 0.7992, 0.135], ["Sr", 0.601, 0.3418, 0.5617], ["Sr", 0.1104, 0.103, 0.3239], ["O", 0.2649, 0.4275, 0.5648], ["O", 0.1444, 0.2294, 0.9342], ["O", 0.0202, 0.9376, 0.7261], ["Sr", 0.4001, 0.1995, 0.2901], ["O", 0.5195, 0.9345, 0.7515], ["Sr", 0.6271, 0.0771, 0.6622], ["Sr", 0.0115, 0.4125, 0.3825], ["O", 0.5815, 0.1532, 0.8619], ["O", 0.6774, 0.4337, 0.7315], ["O", 0.238, 0.7353, 0.1506], ["O", 0.6811, 0.5145, 0.9832], ["Sr", 0.2277, 0.724, 0.7014], ["Si", 0.3939, 0.9113, 0.7107], ["O", 0.1381, 0.4591, 0.1129], ["Sr", 0.226, 0.6435, 0.3318], ["Sr", 0.7869, 0.3071, 0.2583], ["Si", 0.6293, 0.6283, 0.0348], ["O", 0.1158, 0.5548, 0.6682], ["O", 0.8171, 0.202, 0.0185], ["Sr", 0.3493, 0.7375, 0.9815], ["Sr", 0.7827, 0.6533, 0.2521], ["O", 0.1109, 0.8183, 0.5632], ["Si", 0.4746, 0.2196, 0.8115], ["O", 0.4449, 0.1602, 0.097], ["O", 0.0537, 0.3665, 0.573], ["Sr", 0.1845, 0.0414, 0.8206], ["Sr", 0.5374, 0.6939, 0.5242], ["O", 0.3275, 0.0144, 0.6541], ["O", 0.2701, 0.1305, 0.4231], ["O", 0.9476, 0.2262, 0.3282], ["Sr", 0.501, 0.4874, 0.2753], ["Si", 0.2891, 0.8502, 0.2047], ["O", 0.0427, 0.615, 0.2512], ["O", 0.0376, 0.1887, 0.752], ["Si", 0.0881, 0.2855, 0.8275], ["O", 0.0399, 0.9222, 0.9402], ["O", 0.6211, 0.9434, 0.0194], ["Sr", 0.8017, 0.9102, 0.0737], ["Si", 0.2196, 0.3909, 0.2079], ["Sr", 0.9594, 0.6692, 0.5939], ["Si", 0.7728, 0.4909, 0.4528], ["Si", 0.0153, 0.9112, 0.585], ["Si", 0.1504, 0.4312, 0.6362], ["O", 0.8951, 0.8546, 0.5673], ["O", 0.3862, 0.5721, 0.428], ["O", 0.3933, 0.8116, 0.6182], ["Sr", 0.6445, 0.8192, 0.857], ["Si", 0.9829, 0.8579, 0.8363], ["O", 0.5334, 0.6757, 0.9524], ["O", 0.3747, 0.8967, 0.1132], ["Sr", 0.888, 0.1658, 0.5148], ["O", 0.1788, 0.3605, 0.7529], ["O", 0.8787, 0.5676, 0.433], ["O", 0.0017, 0.6091, 0.0384], ["O", 0.0276, 0.0222, 0.5121], ["Si", 0.0247, 0.5347, 0.1477], ["Sr", 0.4446, 0.0111, 0.9625], ["O", 0.88, 0.8275, 0.2266], ["O", 0.3583, 0.1591, 0.8421], ["O", 0.1948, 0.4451, 0.3253], ["Sr", 0.8548, 0.625, 0.9102], ["O", 0.024, 0.7317, 0.8144], ["O", 0.7043, 0.0829, 0.4667], ["Sr", 0.4775, 0.5309, 0.809], ["Sr", 0.3032, 0.2091, 0.5929], ["O", 0.4772, 0.3412, 0.8706], ["O", 0.9294, 0.4429, 0.1754], ["O", 0.8077, 0.3673, 0.4942], ["O", 0.6913, 0.0106, 0.2572], ["O", 0.3582, 0.8095, 0.3144]]}, "structure_after_r2scan": {"lattice_angstrom": [[12.06, 0.333, 0.256], [0.333, 12.277, 0.259], [0.256, 0.259, 11.92]], "sites_fractional": [["O", 0.3201, 0.8728, 0.8252], ["Sr", 0.1055, 0.5573, 0.8722], ["Sr", 0.5434, 0.8463, 0.2315], ["O", 0.2861, 0.6117, 0.8485], ["Si", 0.6294, 0.107, 0.3885], ["Si", 0.384, 0.465, 0.5042], ["Si", 0.7146, 0.5444, 0.7215], ["Sr", 0.8524, 0.1035, 0.8463], ["Sr", 0.2859, 0.9399, 0.4702], ["Sr", 0.6709, 0.0943, 0.1257], ["O", 0.4355, 0.3679, 0.4246], ["O", 0.1973, 0.2856, 0.1893], ["O", 0.844, 0.8871, 0.8085], ["Sr", 0.8786, 0.3519, 0.6915], ["O", 0.6382, 0.2185, 0.3077], ["O", 0.5672, 0.6623, 0.1693], ["O", 0.3545, 0.4217, 0.1505], ["Sr", 0.6251, 0.3169, 0.9729], ["O", 0.9882, 0.3815, 0.8857], ["O", 0.794, 0.1841, 0.6773], ["O", 0.7296, 0.671, 0.0091], ["O", 0.84, 0.5739, 0.7463], ["O", 0.6559, 0.7575, 0.3852], ["Sr", 0.0045, 0.283, 0.0926], ["Sr", 0.3235, 0.2709, 0.009], ["O", 0.6805, 0.4896, 0.3752], ["O", 0.6241, 0.6451, 0.7107], ["O", 0.4713, 0.4854, 0.5992], ["O", 0.5272, 0.1309, 0.4774], ["O", 0.4964, 0.2328, 0.6752], ["O", 0.7187, 0.4875, 0.5959], ["O", 0.1771, 0.9418, 0.2125], ["Sr", 0.7872, 0.8932, 0.3878], ["Sr", 0.0483, 0.8144, 0.1335], ["Sr", 0.6027, 0.325, 0.5319], ["Sr", 0.1301, 0.1146, 0.2997], ["O", 0.2706, 0.413, 0.5646], ["O", 0.1408, 0.2241, 0.9413], ["O", 0.0404, 0.9368, 0.6927], ["Sr", 0.4187, 0.2188, 0.2824], ["O", 0.5225, 0.9266, 0.7524], ["Sr", 0.633, 0.0736, 0.6568], ["Sr", 0.0166, 0.4135, 0.3758], ["O", 0.5918, 0.1537, 0.8545], ["O", 0.6857, 0.4479, 0.8136], ["O", 0.2375, 0.7429, 0.1598], ["O", 0.6462, 0.4838, 0.0786], ["Sr", 0.226, 0.7302, 0.6976], ["Si", 0.3971, 0.9076, 0.7124], ["O", 0.1349, 0.4793, 0.1056], ["Sr", 0.2053, 0.6619, 0.3522], ["Sr", 0.783, 0.3308, 0.2473], ["Si", 0.6135, 0.6146, 0.0507], ["O", 0.1233, 0.5571, 0.6549], ["O", 0.8036, 0.2341, 0.0486], ["Sr", 0.3463, 0.7292, 0.9819], ["Sr", 0.7825, 0.6529, 0.2657], ["O", 0.1287, 0.8069, 0.5282], ["Si", 0.4772, 0.2181, 0.8093], ["O", 0.4887, 0.1756, 0.0909], ["O", 0.0533, 0.375, 0.572], ["Sr", 0.1855, 0.0432, 0.8192], ["Sr", 0.5333, 0.6793, 0.5236], ["O", 0.3276, 0.0132, 0.6549], ["O", 0.2896, 0.1231, 0.3972], ["O", 0.9616, 0.2385, 0.2978], ["Sr", 0.4946, 0.5017, 0.263], ["Si", 0.2864, 0.8589, 0.1978], ["O", 0.03, 0.6275, 0.2486], ["O", 0.0201, 0.1997, 0.7692], ["Si", 0.0795, 0.2886, 0.8386], ["O", 0.0201, 0.9231, 0.9164], ["O", 0.6485, 0.9284, 0.0245], ["Sr", 0.8204, 0.8362, 0.0206], ["Si", 0.2265, 0.4143, 0.1962], ["Sr", 0.9522, 0.6681, 0.6046], ["Si", 0.7763, 0.4808, 0.4676], ["Si", 0.0335, 0.9052, 0.5542], ["Si", 0.1508, 0.4296, 0.6339], ["O", 0.9132, 0.8581, 0.5401], ["O", 0.3729, 0.5796, 0.4309], ["O", 0.3986, 0.812, 0.6194], ["Sr", 0.6508, 0.7886, 0.8366], ["Si", 0.9801, 0.8663, 0.803], ["O", 0.5284, 0.6428, 0.9503], ["O", 0.3785, 0.8951, 0.102], ["Sr", 0.9052, 0.16, 0.4996], ["O", 0.1682, 0.3611, 0.7575], ["O", 0.8718, 0.5658, 0.4457], ["O", 0.9888, 0.6327, 0.0305], ["O", 0.0601, 0.0149, 0.4804], ["Si", 0.0191, 0.5561, 0.1404], ["Sr", 0.4751, 0.0099, 0.9609], ["O", 0.8606, 0.834, 0.2094], ["O", 0.3683, 0.1488, 0.8472], ["O", 0.2005, 0.4655, 0.316], ["Sr", 0.8341, 0.5062, 0.959], ["O", 0.0273, 0.7418, 0.7864], ["O", 0.7394, 0.0776, 0.4609], ["Sr", 0.462, 0.5206, 0.8003], ["Sr", 0.3404, 0.1977, 0.5653], ["O", 0.458, 0.3356, 0.869], ["O", 0.921, 0.4678, 0.1636], ["O", 0.8262, 0.3549, 0.4691], ["O", 0.6177, 0.0076, 0.3052], ["O", 0.3474, 0.8287, 0.316]]}, "run_times": ["r²SCAN and HSE06 on the channel's crystal in our DFT code (4 atoms): 11 s on 16 vCPUs (Intel Xeon).", "melt and quench of the insulator on the channel with PET-MAD, 10 runs (292 atoms): 533 to 1,577 s each on 16 vCPUs (AMD EPYC, Intel Xeon).", "r²SCAN relaxation of the stack in our DFT code, 10 runs (382 atoms): 424 to 1,508 s each on 16 vCPUs (AMD EPYC, Intel Xeon).", "melt, quench and vibrations of the glass with PET-MAD, on its energy's gradient, 6 runs (106 atoms): 2,519 to 3,505 s each on 4 vCPUs (AMD EPYC).", "r²SCAN relaxation of the glass in our DFT code, 6 runs (106 atoms): 272 to 932 s each on 16 vCPUs (AMD EPYC, Intel Xeon).", "levels of the glass in our DFT code, once with HSE06 and twice with dielectric-dependent PBE0, 6 runs (106 atoms): 210 to 1,200 s each on 16 vCPUs (AMD EPYC, Intel Xeon)."]}